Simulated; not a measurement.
{"formula": "CsSmCdSe3", "space_group": "Cmcm", "property": "phonon spectrum", "method": {"name": "harmonic phonons by finite displacements in r²SCAN+rVV10", "program": "Our DFT code for the forces and phonopy 4.13 for the interpolation, with our own scripts for the force constants and sums", "known_error": "In our tests of r²SCAN on insulators without moments, the highest optical frequency at Γ, without any longitudinal shift, was typically 1.3% from the measured one (91 crystals) and the entropy at 298 K 1.2% (62), with nine in ten within about 6 and 4%, but one soft polar mode was 30% too low."}, "notes": ["The force constants are from frozen waves at 6 distinct wavevectors, on a superlattice that is at least 8 Å across.", "The LO–TO splitting is from Born charges and ε∞ found by perturbation theory in our DFT code with r²SCAN.", "The optical frequencies at Γ are without the shift of the longitudinal modes.", "On a superlattice under 10 Å across the displacements may be off by 5% or more, since it has few of the long waves on which they rest.", "The sums over the modes are given whether or not the crystal survives to each temperature, and leave out anharmonicity and thermal expansion.", "The sums also lack the part of the 4f electrons that are held in the core.", "An instability between the calculated wavevectors could be missed, as could a weak one to a uniform strain.", "The Debye temperature is that of a Debye spectrum with the same mean frequency, and can lie far from the usual one, which rests on the sound waves.", "The dispersion's lines are in the reciprocal axes of the conventional cell, and run from Γ up to the wave that doubles the primitive cell. A point with * is interpolated, which is least sure for the lowest branches, and can make a real mode imaginary. At ζ = 0 the longitudinal modes have their shift for that direction. On a superlattice under 10 Å across, a low mode with * can be off by half or more, as one was in our test of HfVGe.", "Wavevectors q are in the reciprocal axes of the conventional cell. After ≡ comes the shortest equivalent one.", "Our tests of these vibrations against measurement had no crystal with a partly filled 4f shell in the core.", "The remaining notes are on the crystal's structure and ground state.", "Sm is calculated as trivalent, with its 4f electrons held in the core, so their moment and levels are left out. Its PAW file is pslibrary's, regenerated with an added f projector that was set by agreement with VASP.", "Sm's empty 4f level may really lie below the conduction band, and narrow the gap.", "The gap in r²SCAN+rVV10 is usually too narrow, unless a real 4f level lies inside it."], "structure": {"cell": {"a": 4.306, "b": 15.795, "c": 11.225}, "sites": [["Cs", "4c", 0, 0.2572, 0.25], ["Sm", "4a", 0, 0, 0], ["Cd", "4c", 0, 0.5419, 0.25], ["Se", "4c", 0, 0.9399, 0.25], ["Se", "8f", 0, 0.3771, 0.5483]], "relaxed_in": "r²SCAN+rVV10", "starting_structure": "a measured one from the Crystallography Open Database"}, "values": {"has_imaginary_modes": false, "highest_frequency_cm-1": 216, "optical_frequencies_at_gamma_cm-1": [35, 42, 44, 48, 51, 54, 54, 62, 66, 72, 72, 75, 77, 91, 106, 114, 114, 117, 118, 130, 133, 143, 147, 159, 160, 161, 162, 162, 170, 180, 197, 206, 207], "highest_longitudinal_frequency_at_gamma_cm-1": 216, "frequencies_at_zone_boundary_cm-1": {"q = (1, 0, 0) ≡ (0, 1, 0)": [20, 26, 28, 38, 38, 47, 48, 51, 53, 55, 59, 63, 68, 72, 73, 75, 92, 109, 114, 114, 117, 118, 131, 133, 145, 148, 158, 161, 162, 163, 166, 169, 179, 203, 208, 211], "q = (0, 0, 1/2)": [20, 20, 28, 28, 41, 41, 54, 54, 58, 58, 62, 62, 69, 69, 76, 76, 97, 97, 114, 114, 118, 118, 136, 136, 154, 154, 161, 161, 162, 162, 176, 176, 187, 187, 213, 213], "q = (1, 0, 1/2) ≡ (0, 1, 1/2)": [28, 28, 39, 39, 48, 48, 48, 48, 55, 55, 61, 61, 68, 68, 69, 69, 99, 99, 114, 114, 118, 118, 136, 136, 151, 151, 162, 162, 166, 166, 168, 168, 188, 188, 212, 212], "q = (1/2, 1/2, 0)": [37, 38, 42, 50, 52, 55, 59, 62, 64, 64, 67, 72, 76, 81, 86, 101, 106, 108, 113, 121, 128, 131, 133, 134, 141, 149, 150, 164, 166, 169, 170, 175, 176, 182, 200, 208], "q = (1/2, 1/2, 1/2)": [37, 37, 47, 47, 55, 55, 62, 62, 66, 66, 67, 67, 76, 76, 96, 96, 106, 106, 116, 116, 129, 129, 134, 134, 143, 143, 162, 162, 170, 170, 172, 172, 176, 176, 205, 205]}, "dispersion_cm-1": {"(ζ, 0, 0)": {"ζ = 0": [0, 0, 0, 35, 42, 44, 48, 51, 54, 55, 63, 66, 72, 73, 75, 77, 91, 106, 114, 117, 119, 130, 133, 143, 147, 150, 159, 160, 161, 162, 170, 180, 192, 197, 206, 207], "ζ = 1/2*": [37, 37, 44, 49, 52, 55, 59, 59, 63, 68, 68, 72, 77, 81, 86, 101, 106, 108, 113, 121, 127, 131, 133, 134, 141, 149, 150, 164, 166, 168, 170, 175, 177, 182, 200, 208], "ζ = 1": [20, 26, 28, 38, 38, 47, 48, 51, 53, 55, 59, 63, 68, 72, 73, 75, 92, 109, 114, 114, 117, 118, 131, 133, 145, 148, 158, 161, 162, 163, 166, 169, 179, 203, 208, 211]}, "(0, ζ, 0)": {"ζ = 0": [0, 0, 0, 35, 42, 44, 48, 51, 54, 54, 64, 66, 72, 73, 75, 87, 91, 107, 114, 114, 117, 119, 130, 133, 143, 147, 160, 160, 161, 162, 169, 170, 180, 206, 207, 208], "ζ = 1/2*": [13, 17, 25, 32, 42, 45, 46, 51, 52, 57, 61, 65, 71, 72, 73, 82, 91, 108, 114, 114, 117, 118, 130, 133, 144, 148, 159, 161, 162, 162, 168, 169, 180, 204, 208, 210], "ζ = 1": [20, 26, 28, 38, 38, 47, 48, 51, 53, 55, 59, 63, 68, 72, 73, 75, 92, 109, 114, 114, 117, 118, 131, 133, 145, 148, 158, 161, 162, 163, 166, 169, 179, 203, 208, 211]}, "(0, 0, ζ)": {"ζ = 0": [0, 0, 0, 35, 42, 44, 48, 51, 54, 57, 63, 66, 72, 73, 75, 77, 94, 106, 114, 114, 117, 119, 133, 143, 145, 159, 160, 161, 162, 162, 170, 180, 182, 197, 206, 216], "ζ = 1/4*": [10, 15, 25, 31, 39, 46, 46, 52, 54, 59, 62, 67, 70, 71, 75, 77, 94, 102, 114, 114, 118, 118, 134, 139, 149, 158, 161, 161, 162, 162, 172, 179, 183, 193, 209, 215], "ζ = 1/2": [20, 20, 28, 28, 41, 41, 54, 54, 58, 58, 62, 62, 69, 69, 76, 76, 97, 97, 114, 114, 118, 118, 136, 136, 154, 154, 161, 161, 162, 162, 176, 176, 187, 187, 213, 213]}}, "density_of_states": {"bin_width_cm-1": 20, "percent_of_modes": [0, 7, 16, 16, 6, 9, 12, 7, 16, 4, 6]}, "mean_frequency_cm-1": 110, "mean_frequency_by_element_cm-1": {"Cs": 54, "Sm": 99, "Cd": 108, "Se": 133}, "debye_temperature_of_the_mean_frequency_K": 211, "widest_gap_cm-1": 0, "zero_point_energy_meV_per_atom": 20.4, "vibrational_free_energy_meV_per_atom": {"50 K": 19, "100 K": 11, "200 K": -18, "298 K": -59, "600 K": -228, "1000 K": -513}, "vibrational_entropy_J_per_K_mol_atoms": {"50 K": 8.5, "100 K": 19.9, "200 K": 35.1, "298 K": 44.6, "600 K": 61.8, "1000 K": 74.5}, "isochoric_heat_capacity_J_per_K_mol_atoms": {"50 K": 12.5, "100 K": 19.9, "200 K": 23.4, "298 K": 24.2, "600 K": 24.8, "1000 K": 24.9}, "isochoric_specific_heat_at_298_K_J_per_g_K": 0.23, "mean_on_site_force_constant_N_per_m": {"Cs": 25, "Sm": 104, "Cd": 101, "Se": 91}, "rms_displacement_along_one_axis_at_298_K_Å": {"Cs": 0.158, "Sm": 0.106, "Cd": 0.122, "Se": 0.11}, "rms_displacement_along_one_axis_at_0_K_Å": {"Cs": 0.051, "Sm": 0.038, "Cd": 0.044, "Se": 0.045}, "rms_displacement_by_axis_at_298_K_Å": {"Cs": {"a": 0.142, "b": 0.132, "c": 0.193}, "Sm": {"a": 0.091, "b": 0.129, "c": 0.095}, "Cd": {"a": 0.113, "b": 0.143, "c": 0.105}, "Se": {"a": 0.105, "b": 0.118, "c": 0.108}}}, "ground_state": {"method": "r²SCAN+rVV10", "program": "our DFT code", "energy_above_hull_meV_per_atom": 0, "magnetic_order_without_4f_moments": "none"}, "notes_on_the_results": {"notes": ["The zone's boundary is listed only where a wave doubles the cell. The softest mode there has 43% of its kinetic energy on Se, 34% on Sm and 22% on Cd, and moves the atoms mostly along c.", "The spectrum has no gap wider than 6 cm⁻¹."]}, "run_times": {"this_property": ["Our DFT code, r²SCAN+rVV10 single point, 56 runs: from 11 s (12 atoms, 64 k-points) to 72 s (24 atoms, 32 k-points) on 16 vCPUs, summing to 33 min.", "Our DFT code, r²SCAN DFPT permittivity and Born charges with their ground state (12 atoms, 40 k-points, 80-point k-mesh for the field's response in a reduced basis): 2.4 min on 16 vCPUs (AMD EPYC).", "phonopy, phonon spectrum and thermal properties from given force constants (12 atoms): 4 s on 4 vCPUs (AMD EPYC).", "phonopy, phonon density of states from given force constants (12 atoms): 2 s on 4 vCPUs (AMD EPYC).", "phonopy, phonon dispersion from given force constants (12 atoms): 2 s on 4 vCPUs (AMD EPYC).", "Together these used 9.5 vCPU-hours."]}}